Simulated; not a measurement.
{"formula": "Rb2FeF4", "space_group": "I4/mmm", "property": "band gap and magnetic moments under pressure", "method": {"name": "r²SCAN+U (U = 2.5 eV on Fe), from cells of slightly less and more volume with the shape and atoms relaxed, at 0 K", "program": "dft", "known_error": "In our tests of r²SCAN on nine mostly stiff crystals without moments, the gap's dE/d ln V was on average 1.0 eV from the measured one and its dE/dP 7 meV per GPa, though a soft crystal's error per GPa can be many times that, and those tests say nothing of a magnet's slopes."}, "notes": ["The remaining notes are on the crystal's structure and ground state.", "In our tests on five chlorides and bromides, the gap in r²SCAN with a U was up to 1.5 eV too narrow. We have tested no fluoride, whose gap may be several eV too narrow.", "r²SCAN+U can choose the wrong magnetic order, or give one to a crystal that really has none."], "values": {"gap_slope_with_pressure_meV_per_GPa": 45.5, "gap_slope_with_log_volume_eV": -1.97, "least_direct_gap_slope_with_log_volume_eV": -1.95, "log_moment_slope_with_log_volume": 0.03, "hydrostatic_bulk_modulus_GPa": 43.2}, "structure": {"cell": {"a": 4.243, "c": 13.52}, "sites": [["Rb", "4e", 0, 0, 0.3567], ["Fe", "2a", 0, 0, 0], ["F", "4c", 0, 0.5, 0], ["F", "4e", 0, 0, 0.1488]], "relaxed_in": "r²SCAN+U (U = 2.5 eV on Fe)", "starting_structure": "a calculated one from the Materials Project"}, "ground_state": {"method": "r²SCAN+U", "program": "dft", "energy_above_hull_meV_per_atom": 0, "band_gap_eV": 3.07, "magnetic_order": "antiferromagnetic"}, "notes_on_the_results": {"notes": ["With 2% less and more volume (steps of 0.02 in ln V), and the shape and atoms relaxed, in the same magnetic order, the pressure changes by +0.92 and −0.81 GPa, which is a bulk modulus of 43.2 GPa. Each 1% of volume changes a by 0.33% and c by 0.34%.", "The r²SCAN+U gap changes by +41 meV when squeezed and by −38 meV when stretched, so dE/d ln V is −1.97 eV and dE/dP is 45.5 meV per GPa.", "The least direct gap changes by +40 meV when squeezed and by −37 meV when stretched, so its dE/d ln V is −1.95 eV and its dE/dP is 45.1 meV per GPa.", "The integral of the spin density's size, which is 0.56 μB per atom, changes by −0.06% when squeezed and by +0.06% when stretched, so d ln m/d ln V is 0.03."]}, "run_times": {"this_property": ["r²SCAN+U relaxation in a fixed cell, 6 runs (14 atoms, 144 k-points, spin-polarised): from 12 s (1 step) to 33 s (4 steps) on 16 vCPUs (Intel Xeon), summing to 2.3 min.", "r²SCAN+U single point with band energies, 3 runs (14 atoms, 144 k-points, bands at 35 k-points, spin-polarised): 15 to 22 s each on 16 vCPUs (Intel Xeon), summing to 55 s.", "Together these used 51 vCPU-minutes."]}}